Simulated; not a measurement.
{"property": "capture of carriers at a defect's level", "host": "diamond", "formula": "C", "space_group": "Fd-3m", "defect": "N on a site of C next to S on a site of C", "symbol": "N_C–S_C", "level": "(0/-1)", "method": "Every value is calculated by DFT, and not measured, in our plane-wave PAW DFT code. Each is under its method's name: the screened hybrid HSE06; DD-r²SCAN, which is r²SCAN with a share of 1/ε∞ = 0.173 of unscreened exact exchange; the middle-range hybrid HISS; or plain r²SCAN, whose gap is too narrow. The cell has 216 sites, on r²SCAN's lattice, with a shifted 2×2×2 k-mesh and smooth cutoffs centred on 480 eV (HSE06 and HISS) and 510 eV (DD-r²SCAN and r²SCAN). Each charge's start came from a search of many sites, shapes and spins in r²SCAN and HSE06, on an earlier build. HSE06 relaxed those starts. To find two states that a downhill path joins, one charge's structure is then given the other charge and relaxed. Each method relaxed both states at those spins, and followed each along the line through the minima, with closed shells kept unpolarised. Lower electronic states were searched for at both minima's structures, and not at the other points. The points take a looser SCF tolerance than the default, which moved a test's energy by under 0.2 meV. Where the carrier leaves its orbital on the defect, the difference of the two curves is extended as a straight line. Levels have Kumagai and Oba's correction (Phys. Rev. B 89, 195205), and count from that method's own band edges. Cross-sections follow Alkauskas, Yan and Van de Walle (Phys. Rev. B 90, 075202), on each method's anharmonic curves. All take HSE06's electron–phonon coupling with the bands within 26 meV of the edge, uncorrected for the cell's charge, and a point charge's Sommerfeld factor at HSE06's harmonic mean mass. That analysis is by our own code. There is no spin–orbit coupling, dispersion term, vibrational entropy or narrowing of the gap by vibrations.", "lab_check": {"result": "This kind missed most of the marks that were set before it was compared with measurements. Only its levels passed. The figures are HSE06's, mostly for Si, Ge and GaN, and no gate oxide or silicon nitride was checked.", "levels": "Passed in HSE06 and DD-r²SCAN, and missed in the other two. 55 of 57 were found, and missed by 0.13 eV on average (10% of the gap), and by up to 0.67. DD-r²SCAN's missed by 0.13, HISS's by 0.18 and r²SCAN's by 0.28. Differences within a host missed by 0.14 eV, which is 90% of their mean size, though those over 0.2 eV had the right sign in 93% of pairs. The only three in oxides (Ga₂O₃ and ZnO) were all about 0.4 eV too shallow (34 to 71% of their depth). HSE06's gaps of GaN and AlN are 8% too narrow, and the other hybrids' 5 to 16% too wide. Oxides' gaps may be further off.", "relaxation_energies": "Missed. 20 were too large by 0.17 eV on average (53% of the measured mean), as an offset and not a factor, and the other hybrids' were larger still. In GaN about 0.07 eV of that comes from how the measured ones are defined. Changes within a host were good to 28%, and those over 0.1 eV had the right sign in 96% of pairs. Ten phonon energies were 37% too low, largely as they leave out the ions beyond the cell.", "light": "Missed. All 16 energies were too low, by 0.45 eV on average (17%; DD-r²SCAN's missed by 12% and HISS's by 11%) and by up to 1.3 in ZnO, though changes over 0.2 eV within a host all had the right sign. Ten widths in GaN were within 11% on average, but their order was unreliable.", "cross_sections": "Missed badly. 30 of 44 got a value. The 16 that release under three times their relaxation energy were off by a median factor of 10, and by up to 10⁵. The other 14 were off by a median factor of about 6,000, and by up to 10¹⁰ or more, nearly all too low, as were all 7 at attractive centres.", "barriers": "Missed. The cross-sections' own had a value for only 11, which missed by 0.02 eV on average, or as much as their size. Of the 16 classical barriers on the curves, 8 were under 0.1 eV, and the rest were 0.12 to 2.3 eV. So a high barrier or a small cross-section here doesn't show that the real capture is slow."}, "known_error": "A random sample, of 69 levels of 25 defects, was repeated in HSE06 in a cell about twice as large, at one k-point. In gaps over 2 eV the levels moved by 0.3% of the gap on average, the relaxation energies by 1.5% of their mean and the barriers by 5% of theirs. In narrower gaps those were 1.3%, 7% and 27%, the last mostly in a few cases. Cross-sections typically moved under twofold, but at worst by over 10⁵ (in Ge). By the later, fuller set of those repeats, about one in nine distances between the minima, and one in seven Huang–Rhys factors, moved by 10% or more. Searching 26 crossings in all coordinates changed their barriers by about 20% of their mean, and lowered 5 by over 0.1 eV. In a small cell, VASP's HSE06 repeated 172 sums of the two relaxation energies to 0.3% of their mean in the wider gaps, and to 0.5% in the narrower. In one more it ended in another electronic state, and was 55% higher. A barrier that rests on an extended curve is rough. Searching 61 defects again, with three times the random moves, found a lower state at 7 of their 183 stable charges (4%).", "definitions": "Q is the mass-weighted distance along the straight line from the higher charge's minimum (x = 0) to the lower's (x = 1). A charge's relaxation energy is its energy at the other's structure above its own minimum. Its phonon energy is from the cell's curvature along Q about that minimum, and its Huang–Rhys factor counts the phonons in its relaxation. A barrier on the curves is the least classical energy at which the two states meet, with the carrier at its band's edge. Tunnelling or a crossing off the line can make a real activation energy far lower, and a repulsive centre's field adds to it. Marcus's is (released − λ)²/4λ, for the mean relaxation energy λ, where the two are within twofold. A capture is inverted if it releases more than the final charge's relaxation energy. Light's energies are vertical ones, between the level and that band's edge. They're given where they lie in the gap and both charges keep the carrier on the defect, and don't show that it glows. A width is at half height, for a Gaussian. It takes one vibration along the line for all those in the cell, and so is narrower than they would give wherever soft and stiff ones both take part. A cross-section is for direct capture by many phonons alone, into one final structure, and is the coefficient over √(3kT/m), with the density-of-states mass. It leaves out capture through excited or hydrogen-like states, other vibrations, Auger capture and light, so a real one can be far larger. The carrier is taken to be in its band, though many oxides trap holes by themselves. A host's atom between the sites, with an empty site beside it, has sometimes just swung aside by about 1 Å, with its bonds whole. A small v is a vacancy.", "notes_with_values_in_HSE06_unless_they_name_another_method": ["Some of these results are doubtful; see the notes after them."], "band_gap_eV": {"HSE06": 5.3, "DD-r²SCAN": 5.59, "HISS": 6.02, "r²SCAN": 4.36}, "level_above_valence_band_eV": {"HSE06": 5.15, "DD-r²SCAN": 5.36, "HISS": 5.78, "r²SCAN": 4.54}, "distance_between_the_minima_u½Å": {"HSE06": 1.38, "DD-r²SCAN": 1.27, "HISS": 1.2, "r²SCAN": 1.75}, "longest_move_of_an_atom_Å": {"HSE06": 0.17, "DD-r²SCAN": 0.16, "HISS": 0.15, "r²SCAN": 0.21}, "states": [{"charge": 0, "net_spin_μB": 1, "structure_in_HSE06": "One N lies 0.52 Å from a 4-fold site of C, with 3 C at 1.44 Å. One S lies on a 4-fold site of C, with 3 C at 1.69 to 1.73 Å and 1 N at 2.16 Å. Those two atoms are 2.16 Å apart.", "relaxation_energy_eV": {"HSE06": 0.43, "DD-r²SCAN": 0.42, "HISS": 0.49, "r²SCAN": 0.33}, "phonon_energy_meV": {"HSE06": 29, "DD-r²SCAN": 34, "HISS": 45, "r²SCAN": 33}, "Huang_Rhys_factor": {"HSE06": 15.0, "DD-r²SCAN": 12.0, "HISS": 11.0, "r²SCAN": 10.0}}, {"charge": -1, "net_spin_μB": 0, "structure_in_HSE06": "One N lies 0.45 Å from a 4-fold site of C, with 3 C at 1.43 to 1.45 Å. One S lies 0.33 Å from a 4-fold site of C, with 3 C at 1.72 to 1.75 Å and 1 N at 2.23 Å. Those two atoms are 2.23 Å apart.", "relaxation_energy_eV": {"HSE06": 0.33, "DD-r²SCAN": 0.31, "HISS": 0.4, "r²SCAN": 0.19}, "phonon_energy_meV": {"HSE06": 50, "DD-r²SCAN": 50, "HISS": 57, "r²SCAN": 42}, "Huang_Rhys_factor": {"HSE06": 6.7, "DD-r²SCAN": 6.1, "HISS": 7.0, "r²SCAN": 4.4}}], "electron_capture": {"reaction": "N_C–S_C(0) + e⁻ → N_C–S_C(-1)", "centre": "neutral", "energy_released_eV": {"HSE06": 0.14, "DD-r²SCAN": 0.23, "HISS": 0.24, "r²SCAN": -0.18}, "barrier_on_the_curves_eV": {"HSE06": 0.04, "DD-r²SCAN": 0.01, "HISS": 0.02}, "Marcus's_barrier_eV": {"HSE06": 0.04, "DD-r²SCAN": 0.01, "HISS": 0.02, "r²SCAN": 0.19}, "absorbed_light_that_frees_the_carrier_eV": {"HSE06": 0.57, "DD-r²SCAN": 0.64, "HISS": 0.73, "r²SCAN": 0.15}, "direct_multiphonon_cross_section_at_300_K_cm²": {"HSE06": 1.5e-15, "DD-r²SCAN": 6.7e-15, "HISS": 3e-15}, "its_range_among_the_hybrids_in_decades": 0.6, "in_HSE06": {"coupling_eV_per_u½Å": 0.058, "coupling_taken_at": "N_C–S_C(-1)", "Sommerfeld_factor_at_300_K": 1.0, "coefficient_at_300_K_cm³_per_s": 2.6e-08, "cross_section_cm²": {"150 K": 1.5e-15, "450 K": 1.5e-15}, "its_activation_energy_near_300_K_eV": 0.0}}, "hole_capture": {"reaction": "N_C–S_C(-1) + h⁺ → N_C–S_C(0)", "centre": "attractive", "energy_released_eV": {"HSE06": 5.15, "DD-r²SCAN": 5.36, "HISS": 5.78, "r²SCAN": 4.54}, "barrier_rests_on_an_extended_curve_in": "HSE06, DD-r²SCAN and r²SCAN", "barrier_on_the_curves_eV": {"HSE06": "over 2.5", "DD-r²SCAN": "over 2.5", "HISS": "over 2.5", "r²SCAN": "over 2.5"}, "Marcus's_barrier_eV": {"HSE06": "over 2.5", "DD-r²SCAN": "over 2.5", "HISS": "over 2.5", "r²SCAN": "over 2.5"}, "emitted_light_eV": {"HSE06": 4.73, "DD-r²SCAN": 4.94, "HISS": 5.29, "r²SCAN": 4.21}, "its_width_at_0_K_eV": {"HSE06": 0.36, "DD-r²SCAN": 0.37, "HISS": 0.4, "r²SCAN": 0.31}, "doubts_on_the_cross_section": "In HSE06 the capture releases over three times its relaxation energy, where one vibration gives far too little, and other routes usually take over. An attractive centre often captures much faster through its hydrogen-like states.", "direct_multiphonon_cross_section_at_300_K_cm²": {"HSE06": "under 1e-24", "DD-r²SCAN": "under 1e-24", "HISS": "under 1e-24", "r²SCAN": "under 1e-24"}, "in_HSE06": {"coupling_eV_per_u½Å": 0.017, "coupling_taken_at": "N_C–S_C(0)", "Sommerfeld_factor_at_300_K": 16.0}}, "agreement_between_methods": {"the_level_lies": {"in the gap's upper half": "HSE06, DD-r²SCAN and HISS", "outside the gap": "r²SCAN"}, "the_lower_barrier_on_the_curves_is": {"the electron's": "HSE06, DD-r²SCAN, HISS and r²SCAN"}, "the_electron's_capture_is": {"not inverted": "HSE06, DD-r²SCAN, HISS and r²SCAN"}, "the_hole's_capture_is": {"inverted": "HSE06, DD-r²SCAN, HISS and r²SCAN"}, "range_of_λ_among_the_hybrids_as_percent_of_its_mean": 20}, "atoms_in_HSE06": {"orbital_that_takes_the_carrier": "By Löwdin's projections at x = 0.5 and one k-point, which can make like atoms differ, it has 26% on S1 (mostly p), 13% on C5 (mostly p) and 13% on C4 (mostly p), and 10% on the half of the atoms that is furthest from the defect.", "bonds_and_near_distances_that_change_most_Å_from_0_to_-1": ["C4–C10 1.487 → 1.439", "C9–C5 1.487 → 1.439", "C4–S1 1.691 → 1.716", "C5–S1 1.691 → 1.716", "C8–C11 1.570 → 1.594", "C11–C7 1.570 → 1.594"], "columns": "atom | place at x = 0, in Å from the defect's middle | move to x = 1, in Å | moments at x = 0 and 1, in μB", "nearest_atoms": ["N1 | 0.59 0.68 0.59 | -0.05 -0.03 -0.05 | 0.01 0.00", "S1 | -0.59 -0.68 -0.59 | -0.02 -0.17 -0.02 | 0.31 0.00", "C1 | -0.53 1.31 1.24 | -0.01 -0.01 -0.01 | 0.01 0.00", "C2 | 1.24 1.31 -0.53 | -0.01 -0.01 -0.01 | 0.01 0.00", "C3 | 1.22 -0.45 1.22 | -0.02 0.00 -0.02 | 0.01 0.00", "C4 | 0.41 -1.51 -1.68 | 0.08 0.01 -0.08 | 0.11 0.00", "C5 | -1.68 -1.51 0.41 | -0.08 0.01 0.08 | 0.11 0.00", "C6 | -1.56 0.37 -1.56 | 0.04 -0.03 0.04 | 0.03 0.00", "C7 | -0.57 -2.35 -2.44 | 0.04 0.01 -0.02 | 0.01 0.00", "C8 | -2.44 -2.35 -0.57 | -0.02 0.01 0.04 | 0.01 0.00", "C9 | -2.43 -0.53 1.23 | -0.04 0.01 0.04 | 0.03 0.00", "C10 | 1.23 -0.53 -2.43 | 0.04 0.00 -0.04 | 0.03 0.00", "C11 | -1.49 -3.20 -1.49 | 0.01 0.03 0.01 | 0.01 0.00"]}, "curves_in_HSE06": {"columns": "x | Q in u½Å | the cell's energy in eV above its own minimum, of N_C–S_C(0) | of N_C–S_C(-1). Brackets mark a point that the curve leaves out, as one charge's electrons are changing their state there or before it, and a dash one that wasn't obtained.", "points": ["-2.75 | -3.80 | 2.606 | –", "-2.26 | -3.12 | 1.431 | –", "-1.98 | -2.73 | 0.950 | (1.287)", "-0.69 | -0.95 | 0.064 | 0.568", "0.00 | 0.00 | 0.000 | 0.333", "0.25 | 0.35 | 0.017 | 0.222", "0.50 | 0.69 | 0.081 | 0.114", "0.75 | 1.04 | 0.214 | 0.032", "1.00 | 1.38 | 0.429 | 0.000", "1.54 | 2.12 | 1.215 | 0.195", "1.92 | 2.65 | 2.068 | 0.628", "2.33 | 3.22 | 3.254 | 1.418", "2.75 | 3.80 | (4.730) | 2.613"]}, "host_crystal": {"primitive_cell_Å": ["0.0000 1.7799 -1.7799", "-1.7799 -1.7799 0.0000", "0.0000 1.7799 1.7799"], "supercell_matrix": [[-3, 0, 3], [-3, 0, -3], [-3, -6, -3]], "nearest_image_Å": 10.7, "means_over_directions_in_r²SCAN": {"optical_permittivity": 5.78, "static_permittivity": 5.78}, "masses_of_one_band_and_valley_in_HSE06": {"electron": {"density_of_states": 0.48, "harmonic_mean": 0.37}, "hole": {"density_of_states": 0.61, "harmonic_mean": 0.33}}}, "notes_on_the_results": {"notes_with_values_in_HSE06_unless_they_name_another_method": ["N_C–S_C(0) is never the lowest charge (a negative U), by at least 0.12 eV: +1 and -1 are equal at 4.20 eV from the valence band's edge.", "This N_C–S_C(-1) lies 1.07 eV above the lowest that was found at that charge, and so is metastable. The level between the two charges' lowest states is at 4.08 eV from the valence band's edge.", "In r²SCAN the level lies outside the gap, so one of the two charges would give up its carrier to a band."]}, "run_times": ["HSE06 relaxation and search for lower electronic states in our DFT code, 4 runs (216 atoms): 29 to 64 s each on one H100.", "HSE06 in our DFT code: both charges' relaxations, the points of both curves, and the searches for lower electronic states (216 atoms): 249 s on one H100.", "HSE06 relaxation of the perfect supercell, and band edges in the primitive cell, in our DFT code (216 atoms): 11 s on one H200.", "HSE06 electron–phonon couplings with the band edges in our DFT code (216 atoms): 180 s on one H100.", "DD-r²SCAN in our DFT code: both charges' relaxations, the points of both curves, and the searches for lower electronic states (216 atoms): 348 s on one H100.", "DD-r²SCAN relaxation of the perfect supercell, and band edges in the primitive cell, in our DFT code (216 atoms): 16 s on one H200.", "HISS in our DFT code: both charges' relaxations, the points of both curves, and the searches for lower electronic states (216 atoms): 311 s on one H100.", "HISS relaxation of the perfect supercell, and band edges in the primitive cell, in our DFT code (216 atoms): 32 s on one H200.", "r²SCAN in our DFT code: both charges' relaxations, the points of both curves, and the searches for lower electronic states (216 atoms): 1,603 s on 32 vCPUs (AMD EPYC 9755).", "r²SCAN relaxation of the perfect supercell, and band edges in the primitive cell, in our DFT code (216 atoms): 22 s on 32 vCPUs (AMD EPYC)."]}